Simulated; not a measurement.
{"formula": "ErGa", "space_group": "Cmcm", "property": "magnetic moments under pressure", "method": {"name": "r²SCAN, from cells of slightly less and more volume with the shape and atoms relaxed, at 0 K", "program": "our DFT code", "known_error": "In our tests of r²SCAN on three strongly magnetic metals, the net moment's fall with pressure was within 12% of the measured one in two of them, but three times too small in YFe₂, and in 29 crystals whose d ln m/d ln V was 1 or more, another meta-GGA found no magnetic order in half, and typically differed by a factor of two in the rest; none of those tests used our PAW files with 4f in the core."}, "notes": ["The remaining notes are on the crystal's structure and ground state.", "Er is calculated as trivalent, with its 4f electrons held in the core, so their moment and levels are left out. Its PAW file is pslibrary's, regenerated with an added f projector that was set by agreement with VASP."], "caution": "The crystal's structure or ground state is in some doubt; see the notes after the results.", "structure": {"cell": {"a": 4.267, "b": 10.689, "c": 4.019}, "sites": [["Er", "4c", 0, 0.139, 0.25], ["Ga", "4c", 0, 0.4243, 0.25]], "relaxed_in": "r²SCAN", "starting_structure": "a calculated one from the Materials Project"}, "values": {"log_moment_slope_with_log_volume": null, "hydrostatic_bulk_modulus_GPa": 76.6}, "ground_state": {"method": "r²SCAN", "program": "our DFT code", "energy_above_hull_meV_per_atom": 0, "magnetic_order_without_4f_moments": "ferromagnetic"}, "notes_on_the_results": {"notes": ["With 2% less and more volume (steps of 0.02 in ln V), and the shape and atoms relaxed, in the same magnetic order, the pressure changes by +1.59 and −1.47 GPa, which is a bulk modulus of 76.6 GPa. Each 1% of volume changes a by 0.36%, b by 0.31% and c by 0.33%.", "The remaining notes are on the crystal's structure and ground state.", "DFT often gives a metal weak moments, outside its 4f shells, that the real one lacks, so this one's may not be real."]}, "run_times": {"this_property": ["Our DFT code, r²SCAN relaxation in a fixed cell, 6 runs (4 atoms, 2,304 k-points, spin-polarised): from 28 s (1 step) to 52 s (3 steps) on 16 vCPUs (AMD EPYC), summing to 4.4 min."]}}